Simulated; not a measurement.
{"formula": "MnWO4", "space_group": "C2/c", "property": "band gap", "method": {"name": "HSE06, without phonons or spin–orbit coupling, but for the values that name the coupling", "program": "dft", "known_error": "In our tests on 44 magnetic insulators of 3d metals, HSE06 missed the measured gap, mostly an edge of absorption, by 0.7 eV on average, and was usually too wide."}, "notes": ["Whether the gap is direct is judged in the zone of the magnetic cell, which is twice as large as the crystal's primitive cell and folds its bands.", "Excitations within a partly filled d shell can absorb light far below this gap.", "That is with the moments along c, and is only an estimate, since a magnet's band edges may be other states in the two methods.", "The remaining notes are on the crystal's structure and ground state.", "r²SCAN+U+rVV10 can choose the wrong magnetic order, or give one to a crystal that really has none."], "caution": "The crystal's structure or ground state is in some doubt; see the notes after the results.", "structure": {"cell": {"a": 6.727, "b": 11.231, "c": 4.796, "beta": 130.86}, "sites": [["Mn", "4e", 0, 0.1372, 0.25], ["W", "4e", 0, 0.6001, 0.25], ["O", "8f", 0.1786, 0.3015, 0.6926], ["O", "8f", 0.232, 0.4581, 0.2339]], "relaxed_in": "r²SCAN+U+rVV10 (U = 1.7 eV on Mn and 3 eV on W)", "starting_structure": "a calculated one from the Alexandria database"}, "values": {"band_gap_eV": 3.33, "gap_type": "indirect", "least_direct_gap_eV": 3.48, "band_gap_with_spin_orbit_eV": 3.31, "sizes_of_the_largest_moments_within_atomic_spheres_μB": {"Mn": 4.21}}, "measured": ["Measured on MnWO4 (wolframite, monoclinic P2/c): ordered moment 4.5 μB (for Mn, 9 K, neutron diffraction).", "Measured on MnWO4 (P2/c): ordered moment 4.42 μB (for Mn)."], "ground_state": {"method": "r²SCAN+U+rVV10", "program": "dft", "energy_above_hull_meV_per_atom": 69, "band_gap_eV": 2.55, "band_gap_with_spin_orbit_eV": 2.53, "magnetic_order": "antiferromagnetic"}, "notes_on_the_results": {"notes": ["The gap with spin–orbit coupling is HSE06's, less the 0.02 eV that the coupling takes from the gap in r²SCAN+U+rVV10 on this structure.", "The remaining notes are on the crystal's structure and ground state.", "The crystal's relaxation moved far from the starting structure.", "The crystal's strongest bonds, judged by their lengths, formed layers before its relaxation, and now form a three-dimensional network.", "The crystal lies 69 meV per atom above another structure of this formula, a measured one (COD 9013908) in space group P2/c."]}, "run_times": {"this_property": ["HSE06 single point with band energies (24 atoms, 24 k-points, bands at 4 k-points, spin-polarised): 55 s on 16 vCPUs (Intel Xeon)."]}}